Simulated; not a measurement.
{"material": "amorphous Lu₀.₇Y₀.₃O₁.₂₉N₀.₁₄ on GaN", "family": "amorphous insulators on GaN and silicon carbide", "design": {"channel": "GaN", "host": "Lu", "guest": "Y", "share": 0.3, "nitrogen": 0.1}, "what": "one periodic stack of amorphous Lu₀.₇Y₀.₃O₁.₂₉N₀.₁₄ and GaN(0001), with two interfaces", "formula": "Ga120Lu30Y13H18N127O63", "method": "Quenched from the melt with the learned potential PET-MAD, and partly relaxed in r²SCAN with the channel's inner planes held. The barriers use this stack's line-up, HSE06 edges for the channel, and dielectric-dependent PBE0 edges for the vibrating glass. The channel is two mirrored halves, whose backs are capped with hydrogen and face each other across a gap.", "check_against_measurements": {"summary": "Barriers for holes were compared with 18 photoemission values from three groups, mostly of simple oxides on GaN. A change of insulator within one group's values was 0.63 eV off, against 1.03 eV for predicting no change, but among the metal oxides alone it was hardly better than predicting no change. Barriers for electrons failed the same check (1.6 eV off, no better than no change), and oxynitrides, the interface's own dipole and the other properties are unchecked.", "properties": {"barrier for holes": {"bar": "missed, with an error in a change of 0.63 eV, where 0.5 was allowed and predicting no change gives 1.03", "least_change_taken_as_resolved": "0.65 eV"}}, "failed": {"barrier for electrons": "an error in a change of 1.63 eV, against a bar of 0.50 and 1.60 for predicting no change"}}, "known_limit": "Against 12 measured cases on GaN and SiC, ten of this method's conduction edges were within about 0.8 eV, as often high as low. MgO's was about 3 eV too low, and that of an oxide of Al and Ti 1.5 eV too high. So a change in the barrier for electrons between insulators was no better than predicting none.", "caveats": ["By our own rule, a cell is partly crystallised if its cations' strongest Bragg peak is over half a perfect crystal's. Glassy ones have 0.15 to 0.4 of it, and some lie between.", "The hybrid's gaps of these glasses can miss those of real films by about 2 eV either way. Silica's is 9.9 eV against a measured 8.9 (Afanas'ev and Stesmans, 2000), and MgO's barriers on GaN are 2.3 eV for holes and 0.1 for electrons, against a measured 1.2 and 2.8 (Supardan and colleagues, 2019)."], "quench_ps": 13.8, "partly_crystallised": false, "strongest_bragg_peak_of_the_cations": 0.213, "barriers_ev": {"electrons": 1.148, "holes": 0.006}, "r2scan_gap_at_one_k_point_ev": 1.554, "largest_force_left_ev_angstrom": 0.575, "structure_from_learned_potential": {"lattice_angstrom": [[9.567, 5.524, 0.0], [-9.567, 5.524, 0.0], [0.0, 0.0, 45.602]], "sites_fractional": [["Ga", 0.9951, 0.498, 0.6161], ["Ga", 0.1651, 0.8328, 0.6161], ["Ga", 0.0068, 0.0095, 0.6127], ["Ga", 0.1851, 0.3485, 0.6165], ["Ga", 0.3295, 0.6707, 0.6053], ["Ga", 0.329, 0.1659, 0.6169], ["Ga", 0.4758, 0.4885, 0.6162], ["Ga", 0.6514, 0.8241, 0.6148], ["Ga", 0.496, 0.0117, 0.6152], ["Ga", 0.6717, 0.3404, 0.6148], ["Ga", 0.8328, 0.6739, 0.6142], ["Ga", 0.8288, 0.1594, 0.6163], ["N", 0.1597, 0.6646, 0.6004], ["N", 0.3271, 0.0009, 0.6009], ["N", 0.1719, 0.177, 0.6004], ["N", 0.3324, 0.5088, 0.5963], ["N", 0.4963, 0.8414, 0.6011], ["N", 0.4979, 0.3331, 0.6026], ["N", 0.6537, 0.6581, 0.6026], ["N", 0.8255, 0.9907, 0.6017], ["N", 0.6685, 0.1713, 0.6011], ["N", 0.8357, 0.5075, 0.6007], ["N", 0.0027, 0.8384, 0.6008], ["N", 0.0027, 0.3309, 0.604], ["Ga", 0.1631, 0.6663, 0.5571], ["Ga", 0.3322, 0.0005, 0.5584], ["Ga", 0.1684, 0.1686, 0.558], ["Ga", 0.3332, 0.4989, 0.5552], ["Ga", 0.502, 0.8366, 0.5571], ["Ga", 0.4995, 0.3329, 0.559], ["Ga", 0.6644, 0.6648, 0.5588], ["Ga", 0.8325, 0.999, 0.5584], ["Ga", 0.6674, 0.1677, 0.5584], ["Ga", 0.8335, 0.5008, 0.5581], ["Ga", 0.0008, 0.834, 0.5581], ["Ga", 0.001, 0.3328, 0.5596], ["N", 0.0, 0.5, 0.5443], ["N", 0.1667, 0.8333, 0.5443], ["N", 0.0, 0.0, 0.5443], ["N", 0.1667, 0.3333, 0.5443], ["N", 0.3333, 0.6667, 0.5443], ["N", 0.3333, 0.1667, 0.5443], ["N", 0.5, 0.5, 0.5443], ["N", 0.6667, 0.8333, 0.5443], ["N", 0.5, 0.0, 0.5443], ["N", 0.6667, 0.3333, 0.5443], ["N", 0.8333, 0.6667, 0.5443], ["N", 0.8333, 0.1667, 0.5443], ["Ga", 0.0, 0.5, 0.5014], ["Ga", 0.1667, 0.8333, 0.5014], ["Ga", 0.0, 0.0, 0.5014], ["Ga", 0.1667, 0.3333, 0.5014], ["Ga", 0.3333, 0.6667, 0.5014], ["Ga", 0.3333, 0.1667, 0.5014], ["Ga", 0.5, 0.5, 0.5014], ["Ga", 0.6667, 0.8333, 0.5014], ["Ga", 0.5, 0.0, 0.5014], ["Ga", 0.6667, 0.3333, 0.5014], ["Ga", 0.8333, 0.6667, 0.5014], ["Ga", 0.8333, 0.1667, 0.5014], ["N", 0.1667, 0.6667, 0.4873], ["N", 0.3333, 1.0, 0.4873], ["N", 0.1667, 0.1667, 0.4873], ["N", 0.3333, 0.5, 0.4873], ["N", 0.5, 0.8333, 0.4873], ["N", 0.5, 0.3333, 0.4873], ["N", 0.6667, 0.6667, 0.4873], ["N", 0.8333, 1.0, 0.4873], ["N", 0.6667, 0.1667, 0.4873], ["N", 0.8333, 0.5, 0.4873], ["N", 0.0, 0.8333, 0.4873], ["N", 1.0, 0.3333, 0.4873], ["Ga", 0.1667, 0.6667, 0.4444], ["Ga", 0.3333, 1.0, 0.4444], ["Ga", 0.1667, 0.1667, 0.4444], ["Ga", 0.3333, 0.5, 0.4444], ["Ga", 0.5, 0.8333, 0.4444], ["Ga", 0.5, 0.3333, 0.4444], ["Ga", 0.6667, 0.6667, 0.4444], ["Ga", 0.8333, 1.0, 0.4444], ["Ga", 0.6667, 0.1667, 0.4444], ["Ga", 0.8333, 0.5, 0.4444], ["Ga", 0.0, 0.8333, 0.4444], ["Ga", 1.0, 0.3333, 0.4444], ["N", 0.0, 0.5, 0.4304], ["N", 0.1667, 0.8333, 0.4304], ["N", 0.0, 0.0, 0.4304], ["N", 0.1667, 0.3333, 0.4304], ["N", 0.3333, 0.6667, 0.4304], ["N", 0.3333, 0.1667, 0.4304], ["N", 0.5, 0.5, 0.4304], ["N", 0.6667, 0.8333, 0.4304], ["N", 0.5, 0.0, 0.4304], ["N", 0.6667, 0.3333, 0.4304], ["N", 0.8333, 0.6667, 0.4304], ["N", 0.8333, 0.1667, 0.4304], ["Ga", 0.0, 0.5, 0.3875], ["Ga", 0.1667, 0.8333, 0.3875], ["Ga", 0.0, 0.0, 0.3875], ["Ga", 0.1667, 0.3333, 0.3875], ["Ga", 0.3333, 0.6667, 0.3875], ["Ga", 0.3333, 0.1667, 0.3875], ["Ga", 0.5, 0.5, 0.3875], ["Ga", 0.6667, 0.8333, 0.3875], ["Ga", 0.5, 0.0, 0.3875], ["Ga", 0.6667, 0.3333, 0.3875], ["Ga", 0.8333, 0.6667, 0.3875], ["Ga", 0.8333, 0.1667, 0.3875], ["N", 0.1667, 0.6667, 0.3734], ["N", 0.3333, 1.0, 0.3734], ["N", 0.1667, 0.1667, 0.3734], ["N", 0.3333, 0.5, 0.3734], ["N", 0.5, 0.8333, 0.3734], ["N", 0.5, 0.3333, 0.3734], ["N", 0.6667, 0.6667, 0.3734], ["N", 0.8333, 1.0, 0.3734], ["N", 0.6667, 0.1667, 0.3734], ["N", 0.8333, 0.5, 0.3734], ["N", 0.0, 0.8333, 0.3734], ["N", 1.0, 0.3333, 0.3734], ["H", 0.3333, 1.0, 0.3511], ["H", 0.1667, 0.1667, 0.3511], ["H", 0.3333, 0.5, 0.3511], ["H", 0.5, 0.8333, 0.3511], ["H", 0.6667, 0.6667, 0.3511], ["H", 0.6667, 0.1667, 0.3511], ["H", 0.8333, 0.5, 0.3511], ["H", 0.0, 0.8333, 0.3511], ["H", 1.0, 0.3333, 0.3511], ["Ga", 0.9994, 0.5061, 0.0004], ["Ga", 0.1573, 0.8295, 0.9994], ["Ga", 0.0053, 0.0071, 0.0005], ["Ga", 0.169, 0.341, 0.9999], ["Ga", 0.3327, 0.672, 0.0015], ["Ga", 0.3345, 0.1736, 0.9994], ["Ga", 0.5009, 0.5031, 0.9999], ["Ga", 0.6711, 0.8443, 0.0007], ["Ga", 0.4954, 0.9998, 0.9995], ["Ga", 0.6751, 0.3376, 0.9956], ["Ga", 0.8304, 0.6731, 0.9993], ["Ga", 0.835, 0.171, 0.0083], ["N", 0.1658, 0.6698, 0.015], ["N", 0.3292, 0.0021, 0.0128], ["N", 0.17, 0.1747, 0.0142], ["N", 0.3348, 0.504, 0.0144], ["N", 0.5016, 0.8393, 0.0145], ["N", 0.506, 0.3366, 0.0125], ["N", 0.6645, 0.6728, 0.014], ["N", 0.8384, 0.0061, 0.0154], ["N", 0.6649, 0.1679, 0.0134], ["N", 0.8316, 0.5048, 0.0136], ["N", 0.9966, 0.8375, 0.0145], ["N", 0.0013, 0.3389, 0.0146], ["Ga", 0.1667, 0.6675, 0.0573], ["Ga", 0.3321, 1.0, 0.0562], ["Ga", 0.1676, 0.1678, 0.0569], ["Ga", 0.3342, 0.5006, 0.057], ["Ga", 0.5003, 0.8341, 0.0571], ["Ga", 0.5013, 0.3339, 0.0559], ["Ga", 0.6665, 0.6669, 0.0567], ["Ga", 0.834, 0.9988, 0.0583], ["Ga", 0.6641, 0.1672, 0.0573], ["Ga", 0.8324, 0.5005, 0.0563], ["Ga", 0.9995, 0.8332, 0.0569], ["Ga", 0.0025, 0.3361, 0.058], ["N", 0.0, 0.5, 0.071], ["N", 0.1667, 0.8333, 0.071], ["N", 0.0, 0.0, 0.071], ["N", 0.1667, 0.3333, 0.071], ["N", 0.3333, 0.6667, 0.071], ["N", 0.3333, 0.1667, 0.071], ["N", 0.5, 0.5, 0.071], ["N", 0.6667, 0.8333, 0.071], ["N", 0.5, 0.0, 0.071], ["N", 0.6667, 0.3333, 0.071], ["N", 0.8333, 0.6667, 0.071], ["N", 0.8333, 0.1667, 0.071], ["Ga", 0.0, 0.5, 0.1139], ["Ga", 0.1667, 0.8333, 0.1139], ["Ga", 0.0, 0.0, 0.1139], ["Ga", 0.1667, 0.3333, 0.1139], ["Ga", 0.3333, 0.6667, 0.1139], ["Ga", 0.3333, 0.1667, 0.1139], ["Ga", 0.5, 0.5, 0.1139], ["Ga", 0.6667, 0.8333, 0.1139], ["Ga", 0.5, 0.0, 0.1139], ["Ga", 0.6667, 0.3333, 0.1139], ["Ga", 0.8333, 0.6667, 0.1139], ["Ga", 0.8333, 0.1667, 0.1139], ["N", 0.1667, 0.6667, 0.1279], ["N", 0.3333, 1.0, 0.1279], ["N", 0.1667, 0.1667, 0.1279], ["N", 0.3333, 0.5, 0.1279], ["N", 0.5, 0.8333, 0.1279], ["N", 0.5, 0.3333, 0.1279], ["N", 0.6667, 0.6667, 0.1279], ["N", 0.8333, 1.0, 0.1279], ["N", 0.6667, 0.1667, 0.1279], ["N", 0.8333, 0.5, 0.1279], ["N", 0.0, 0.8333, 0.1279], ["N", 1.0, 0.3333, 0.1279], ["Ga", 0.1667, 0.6667, 0.1709], ["Ga", 0.3333, 1.0, 0.1709], ["Ga", 0.1667, 0.1667, 0.1709], ["Ga", 0.3333, 0.5, 0.1709], ["Ga", 0.5, 0.8333, 0.1709], ["Ga", 0.5, 0.3333, 0.1709], ["Ga", 0.6667, 0.6667, 0.1709], ["Ga", 0.8333, 1.0, 0.1709], ["Ga", 0.6667, 0.1667, 0.1709], ["Ga", 0.8333, 0.5, 0.1709], ["Ga", 0.0, 0.8333, 0.1709], ["Ga", 1.0, 0.3333, 0.1709], ["N", 0.0, 0.5, 0.1849], ["N", 0.1667, 0.8333, 0.1849], ["N", 0.0, 0.0, 0.1849], ["N", 0.1667, 0.3333, 0.1849], ["N", 0.3333, 0.6667, 0.1849], ["N", 0.3333, 0.1667, 0.1849], ["N", 0.5, 0.5, 0.1849], ["N", 0.6667, 0.8333, 0.1849], ["N", 0.5, 0.0, 0.1849], ["N", 0.6667, 0.3333, 0.1849], ["N", 0.8333, 0.6667, 0.1849], ["N", 0.8333, 0.1667, 0.1849], ["Ga", 0.0, 0.5, 0.2278], ["Ga", 0.1667, 0.8333, 0.2278], ["Ga", 0.0, 0.0, 0.2278], ["Ga", 0.1667, 0.3333, 0.2278], ["Ga", 0.3333, 0.6667, 0.2278], ["Ga", 0.3333, 0.1667, 0.2278], ["Ga", 0.5, 0.5, 0.2278], ["Ga", 0.6667, 0.8333, 0.2278], ["Ga", 0.5, 0.0, 0.2278], ["Ga", 0.6667, 0.3333, 0.2278], ["Ga", 0.8333, 0.6667, 0.2278], ["Ga", 0.8333, 0.1667, 0.2278], ["N", 0.1667, 0.6667, 0.2418], ["N", 0.3333, 1.0, 0.2418], ["N", 0.1667, 0.1667, 0.2418], ["N", 0.3333, 0.5, 0.2418], ["N", 0.5, 0.8333, 0.2418], ["N", 0.5, 0.3333, 0.2418], ["N", 0.6667, 0.6667, 0.2418], ["N", 0.8333, 1.0, 0.2418], ["N", 0.6667, 0.1667, 0.2418], ["N", 0.8333, 0.5, 0.2418], ["N", 0.0, 0.8333, 0.2418], ["N", 1.0, 0.3333, 0.2418], ["H", 0.3333, 1.0, 0.2642], ["H", 0.1667, 0.1667, 0.2642], ["H", 0.3333, 0.5, 0.2642], ["H", 0.5, 0.8333, 0.2642], ["H", 0.6667, 0.6667, 0.2642], ["H", 0.6667, 0.1667, 0.2642], ["H", 0.8333, 0.5, 0.2642], ["H", 0.0, 0.8333, 0.2642], ["H", 1.0, 0.3333, 0.2642], ["Y", 0.1739, 0.5277, 0.9337], ["Y", 0.718, 0.6606, 0.8733], ["O", 0.3232, 0.1595, 0.6577], ["O", 0.0856, 0.4221, 0.817], ["Lu", 0.7977, 0.0691, 0.865], ["O", 0.7068, 0.3557, 0.7125], ["O", 0.5041, 0.3008, 0.7669], ["O", 0.4742, 0.7933, 0.7845], ["Lu", 0.8728, 0.5562, 0.934], ["Lu", 0.5203, 0.3105, 0.6809], ["Lu", 0.5382, 0.9989, 0.806], ["O", 0.7123, 0.9607, 0.8251], ["Y", 0.291, 0.9745, 0.6886], ["Lu", 0.4942, 0.3764, 0.8101], ["Lu", 0.0089, 0.6108, 0.7502], ["O", 0.3587, 0.4771, 0.7984], ["N", 0.3862, 0.9935, 0.7715], ["O", 0.2897, 0.8522, 0.8965], ["Y", 0.86, 0.3042, 0.687], ["O", 0.3073, 0.2966, 0.8432], ["O", 0.6516, 0.5783, 0.7862], ["O", 0.3409, 0.6785, 0.9615], ["O", 0.2361, 0.0932, 0.9033], ["O", 0.9994, 0.1492, 0.8361], ["Lu", 0.1554, 0.422, 0.7348], ["O", 0.51, 0.1822, 0.8342], ["O", 0.1302, 0.8164, 0.9598], ["O", 0.8216, 0.2753, 0.8502], ["Y", 0.8576, 0.8713, 0.9312], ["O", 0.6778, 0.4737, 0.9011], ["Y", 0.2914, 0.9749, 0.9372], ["O", 0.8281, 0.7816, 0.8323], ["Lu", 0.3514, 0.8058, 0.7467], ["O", 0.4551, 0.9365, 0.7118], ["O", 0.3661, 0.8705, 0.8357], ["O", 0.8696, 0.6647, 0.7261], ["O", 0.7952, 0.1171, 0.6558], ["N", 0.6022, 0.0199, 0.8853], ["O", 0.5276, 0.6617, 0.8488], ["Lu", 0.5744, 0.1504, 0.7415], ["O", 0.1636, 0.9592, 0.8486], ["Y", 0.6235, 0.743, 0.8043], ["Lu", 0.6712, 0.4859, 0.7464], ["Lu", 0.0832, 0.7525, 0.8763], ["O", 0.169, 0.7818, 0.7191], ["O", 0.9473, 0.0551, 0.8977], ["O", 0.9906, 0.497, 0.6564], ["Y", 0.2806, 0.6267, 0.8093], ["O", 0.1899, 0.6036, 0.7649], ["O", 0.3291, 0.1837, 0.958], ["Y", 0.9757, 0.882, 0.7417], ["Y", 0.8522, 0.6114, 0.8107], ["O", 0.1843, 0.8072, 0.6552], ["N", 0.1453, 0.0853, 0.7849], ["Lu", 0.6364, 0.1224, 0.9293], ["O", 0.8246, 0.911, 0.7711], ["O", 0.029, 0.7802, 0.7818], ["O", 0.9182, 0.7471, 0.8998], ["Lu", 0.6609, 0.3149, 0.8669], ["Y", 0.0358, 0.4398, 0.863], ["Lu", 0.5295, 0.3497, 0.9358], ["Lu", 0.9347, 0.9719, 0.8098], ["O", 0.7087, 0.1258, 0.7742], ["O", 0.2579, 0.597, 0.8569], ["N", 0.3285, 0.4212, 0.65], ["O", 0.027, 0.5548, 0.9018], ["O", 0.7201, 0.1194, 0.7137], ["Y", 0.8732, 0.3101, 0.7976], ["Lu", 0.3818, 0.0375, 0.869], ["O", 0.1576, 0.3372, 0.893], ["O", 0.9952, 0.6036, 0.8427], ["O", 0.5025, 0.5054, 0.9588], ["O", 0.4843, 0.027, 0.6549], ["N", 0.6943, 0.3301, 0.9541], ["O", 0.6994, 0.3653, 0.6548], ["Lu", 0.8049, 0.5615, 0.6846], ["O", 0.3797, 0.6153, 0.9065], ["O", 0.3134, 0.6169, 0.7064], ["O", 0.6108, 0.7967, 0.6574], ["O", 0.6625, 0.7734, 0.9038], ["Lu", 0.6041, 0.9744, 0.68], ["O", 0.2883, 0.3403, 0.7222], ["Lu", 0.2151, 0.9438, 0.8019], ["O", 0.0028, 0.5077, 0.9607], ["Lu", 0.8352, 0.8903, 0.67], ["O", 0.0116, 0.0306, 0.9605], ["N", 0.5996, 0.5224, 0.6964], ["O", 0.8489, 0.7184, 0.6538], ["Lu", 0.2988, 0.1809, 0.7473], ["O", 0.0206, 0.0433, 0.6524], ["Lu", 0.1315, 0.1275, 0.8685], ["Lu", 0.4518, 0.796, 0.8761], ["O", 0.8195, 0.6838, 0.9591], ["O", 0.8422, 0.9315, 0.7128], ["Lu", 0.457, 0.5826, 0.6822], ["O", 0.0148, 0.2672, 0.7678], ["O", 0.5134, 0.1899, 0.9042], ["O", 0.69, 0.876, 0.9608], ["O", 0.6652, 0.4751, 0.8408], ["Lu", 0.8505, 0.0905, 0.7431], ["Lu", 0.5223, 0.6911, 0.9416], ["Lu", 0.1484, 0.1918, 0.9334], ["O", 0.0126, 0.4887, 0.7142], ["Lu", 0.164, 0.2868, 0.8046], ["O", 0.426, 0.1657, 0.7137], ["Lu", 0.3485, 0.4807, 0.8696], ["Lu", 0.1565, 0.6424, 0.6846], ["N", 0.8313, 0.4597, 0.7755], ["Y", 0.1651, 0.2072, 0.6833], ["O", 0.1626, 0.3533, 0.9595], ["O", 0.1462, 0.0372, 0.7135], ["O", 0.4836, 0.0014, 0.9586], ["O", 0.0121, 0.2483, 0.7058]]}, "structure_after_r2scan": {"lattice_angstrom": [[9.567, 5.524, 0.0], [-9.567, 5.524, 0.0], [0.0, 0.0, 45.602]], "sites_fractional": [["Ga", 0.9974, 0.4948, 0.6171], ["Ga", 0.1672, 0.8291, 0.6172], ["Ga", 0.9991, 0.9983, 0.6155], ["Ga", 0.1859, 0.3459, 0.6164], ["Ga", 0.3324, 0.6682, 0.6067], ["Ga", 0.331, 0.162, 0.6175], ["Ga", 0.4772, 0.4871, 0.6173], ["Ga", 0.6615, 0.8268, 0.6157], ["Ga", 0.4987, 0.0079, 0.6157], ["Ga", 0.6732, 0.3359, 0.6146], ["Ga", 0.8361, 0.6665, 0.6137], ["Ga", 0.832, 0.1614, 0.6158], ["N", 0.1618, 0.6618, 0.6009], ["N", 0.3294, 0.9976, 0.6013], ["N", 0.1677, 0.1683, 0.6024], ["N", 0.3352, 0.5069, 0.5964], ["N", 0.5006, 0.8381, 0.6018], ["N", 0.4985, 0.3309, 0.6029], ["N", 0.6584, 0.6571, 0.6032], ["N", 0.829, 0.9927, 0.6013], ["N", 0.6689, 0.1677, 0.6005], ["N", 0.8381, 0.5015, 0.6003], ["N", 0.0048, 0.835, 0.601], ["N", 0.0055, 0.3308, 0.6035], ["Ga", 0.1635, 0.666, 0.5578], ["Ga", 0.3323, 1.0, 0.5589], ["Ga", 0.167, 0.1668, 0.5593], ["Ga", 0.3335, 0.4991, 0.5555], ["Ga", 0.5023, 0.8363, 0.5578], ["Ga", 0.4996, 0.3328, 0.5594], ["Ga", 0.6647, 0.6645, 0.5594], ["Ga", 0.8333, 0.9994, 0.5587], ["Ga", 0.6673, 0.1671, 0.5584], ["Ga", 0.8342, 0.5001, 0.5581], ["Ga", 0.0015, 0.8344, 0.5586], ["Ga", 0.0014, 0.3331, 0.5597], ["N", 0.0, 0.5, 0.5443], ["N", 0.1667, 0.8333, 0.5443], ["N", 0.0, 0.0, 0.5443], ["N", 0.1667, 0.3333, 0.5443], ["N", 0.3333, 0.6667, 0.5443], ["N", 0.3333, 0.1667, 0.5443], ["N", 0.5, 0.5, 0.5443], ["N", 0.6667, 0.8333, 0.5443], ["N", 0.5, 0.0, 0.5443], ["N", 0.6667, 0.3333, 0.5443], ["N", 0.8333, 0.6667, 0.5443], ["N", 0.8333, 0.1667, 0.5443], ["Ga", 0.0, 0.5, 0.5014], ["Ga", 0.1667, 0.8333, 0.5014], ["Ga", 0.0, 0.0, 0.5014], ["Ga", 0.1667, 0.3333, 0.5014], ["Ga", 0.3333, 0.6667, 0.5014], ["Ga", 0.3333, 0.1667, 0.5014], ["Ga", 0.5, 0.5, 0.5014], ["Ga", 0.6667, 0.8333, 0.5014], ["Ga", 0.5, 0.0, 0.5014], ["Ga", 0.6667, 0.3333, 0.5014], ["Ga", 0.8333, 0.6667, 0.5014], ["Ga", 0.8333, 0.1667, 0.5014], ["N", 0.1667, 0.6667, 0.4873], ["N", 0.3333, 1.0, 0.4873], ["N", 0.1667, 0.1667, 0.4873], ["N", 0.3333, 0.5, 0.4873], ["N", 0.5, 0.8333, 0.4873], ["N", 0.5, 0.3333, 0.4873], ["N", 0.6667, 0.6667, 0.4873], ["N", 0.8333, 1.0, 0.4873], ["N", 0.6667, 0.1667, 0.4873], ["N", 0.8333, 0.5, 0.4873], ["N", 0.0, 0.8333, 0.4873], ["N", 1.0, 0.3333, 0.4873], ["Ga", 0.1667, 0.6667, 0.4444], ["Ga", 0.3333, 1.0, 0.4444], ["Ga", 0.1667, 0.1667, 0.4444], ["Ga", 0.3333, 0.5, 0.4444], ["Ga", 0.5, 0.8333, 0.4444], ["Ga", 0.5, 0.3333, 0.4444], ["Ga", 0.6667, 0.6667, 0.4444], ["Ga", 0.8333, 1.0, 0.4444], ["Ga", 0.6667, 0.1667, 0.4444], ["Ga", 0.8333, 0.5, 0.4444], ["Ga", 0.0, 0.8333, 0.4444], ["Ga", 1.0, 0.3333, 0.4444], ["N", 0.0, 0.5, 0.4304], ["N", 0.1667, 0.8333, 0.4304], ["N", 0.0, 0.0, 0.4304], ["N", 0.1667, 0.3333, 0.4304], ["N", 0.3333, 0.6667, 0.4304], ["N", 0.3333, 0.1667, 0.4304], ["N", 0.5, 0.5, 0.4304], ["N", 0.6667, 0.8333, 0.4304], ["N", 0.5, 0.0, 0.4304], ["N", 0.6667, 0.3333, 0.4304], ["N", 0.8333, 0.6667, 0.4304], ["N", 0.8333, 0.1667, 0.4304], ["Ga", 0.0, 0.5, 0.3875], ["Ga", 0.1667, 0.8333, 0.3875], ["Ga", 0.0, 0.0, 0.3875], ["Ga", 0.1667, 0.3333, 0.3875], ["Ga", 0.3333, 0.6667, 0.3875], ["Ga", 0.3333, 0.1667, 0.3875], ["Ga", 0.5, 0.5, 0.3875], ["Ga", 0.6667, 0.8333, 0.3875], ["Ga", 0.5, 0.0, 0.3875], ["Ga", 0.6667, 0.3333, 0.3875], ["Ga", 0.8333, 0.6667, 0.3875], ["Ga", 0.8333, 0.1667, 0.3875], ["N", 0.1667, 0.6667, 0.3734], ["N", 0.3333, 1.0, 0.3734], ["N", 0.1667, 0.1667, 0.3734], ["N", 0.3333, 0.5, 0.3734], ["N", 0.5, 0.8333, 0.3734], ["N", 0.5, 0.3333, 0.3734], ["N", 0.6667, 0.6667, 0.3734], ["N", 0.8333, 1.0, 0.3734], ["N", 0.6667, 0.1667, 0.3734], ["N", 0.8333, 0.5, 0.3734], ["N", 0.0, 0.8333, 0.3734], ["N", 1.0, 0.3333, 0.3734], ["H", 0.3333, 1.0, 0.3511], ["H", 0.1667, 0.1667, 0.3511], ["H", 0.3333, 0.5, 0.3511], ["H", 0.5, 0.8333, 0.3511], ["H", 0.6667, 0.6667, 0.3511], ["H", 0.6667, 0.1667, 0.3511], ["H", 0.8333, 0.5, 0.3511], ["H", 0.0, 0.8333, 0.3511], ["H", 1.0, 0.3333, 0.3511], ["Ga", 0.0008, 0.5055, 0.0], ["Ga", 0.1591, 0.8295, 0.9991], ["Ga", 0.0043, 0.0042, 0.0006], ["Ga", 0.1687, 0.3397, 0.0002], ["Ga", 0.3339, 0.6703, 0.0013], ["Ga", 0.3341, 0.1722, 0.9994], ["Ga", 0.5005, 0.5023, 0.9993], ["Ga", 0.6709, 0.8422, 1.0], ["Ga", 0.4948, 0.998, 0.0], ["Ga", 0.6758, 0.3373, 0.9964], ["Ga", 0.8315, 0.6713, 0.999], ["Ga", 0.8352, 0.1697, 0.0084], ["N", 0.1673, 0.6693, 0.0148], ["N", 0.3296, 0.0018, 0.0132], ["N", 0.1692, 0.1729, 0.0142], ["N", 0.3352, 0.5023, 0.0145], ["N", 0.5026, 0.8378, 0.0145], ["N", 0.5055, 0.3363, 0.0126], ["N", 0.6651, 0.6713, 0.0137], ["N", 0.8375, 0.0039, 0.0152], ["N", 0.6651, 0.1665, 0.0138], ["N", 0.8338, 0.5046, 0.0137], ["N", 0.9973, 0.8357, 0.0145], ["N", 0.0013, 0.3381, 0.0147], ["Ga", 0.1668, 0.6676, 0.057], ["Ga", 0.3319, 0.9999, 0.0562], ["Ga", 0.1675, 0.1676, 0.0568], ["Ga", 0.3343, 0.5005, 0.0569], ["Ga", 0.5004, 0.8339, 0.0569], ["Ga", 0.5011, 0.334, 0.0558], ["Ga", 0.6665, 0.6668, 0.0564], ["Ga", 0.8338, 0.9983, 0.058], ["Ga", 0.664, 0.167, 0.0573], ["Ga", 0.8329, 0.5008, 0.0562], ["Ga", 0.9996, 0.8328, 0.0567], ["Ga", 0.0025, 0.3363, 0.0579], ["N", 0.0, 0.5, 0.071], ["N", 0.1667, 0.8333, 0.071], ["N", 0.0, 0.0, 0.071], ["N", 0.1667, 0.3333, 0.071], ["N", 0.3333, 0.6667, 0.071], ["N", 0.3333, 0.1667, 0.071], ["N", 0.5, 0.5, 0.071], ["N", 0.6667, 0.8333, 0.071], ["N", 0.5, 0.0, 0.071], ["N", 0.6667, 0.3333, 0.071], ["N", 0.8333, 0.6667, 0.071], ["N", 0.8333, 0.1667, 0.071], ["Ga", 0.0, 0.5, 0.1139], ["Ga", 0.1667, 0.8333, 0.1139], ["Ga", 0.0, 0.0, 0.1139], ["Ga", 0.1667, 0.3333, 0.1139], ["Ga", 0.3333, 0.6667, 0.1139], ["Ga", 0.3333, 0.1667, 0.1139], ["Ga", 0.5, 0.5, 0.1139], ["Ga", 0.6667, 0.8333, 0.1139], ["Ga", 0.5, 0.0, 0.1139], ["Ga", 0.6667, 0.3333, 0.1139], ["Ga", 0.8333, 0.6667, 0.1139], ["Ga", 0.8333, 0.1667, 0.1139], ["N", 0.1667, 0.6667, 0.1279], ["N", 0.3333, 1.0, 0.1279], ["N", 0.1667, 0.1667, 0.1279], ["N", 0.3333, 0.5, 0.1279], ["N", 0.5, 0.8333, 0.1279], ["N", 0.5, 0.3333, 0.1279], ["N", 0.6667, 0.6667, 0.1279], ["N", 0.8333, 1.0, 0.1279], ["N", 0.6667, 0.1667, 0.1279], ["N", 0.8333, 0.5, 0.1279], ["N", 0.0, 0.8333, 0.1279], ["N", 1.0, 0.3333, 0.1279], ["Ga", 0.1667, 0.6667, 0.1709], ["Ga", 0.3333, 1.0, 0.1709], ["Ga", 0.1667, 0.1667, 0.1709], ["Ga", 0.3333, 0.5, 0.1709], ["Ga", 0.5, 0.8333, 0.1709], ["Ga", 0.5, 0.3333, 0.1709], ["Ga", 0.6667, 0.6667, 0.1709], ["Ga", 0.8333, 1.0, 0.1709], ["Ga", 0.6667, 0.1667, 0.1709], ["Ga", 0.8333, 0.5, 0.1709], ["Ga", 0.0, 0.8333, 0.1709], ["Ga", 1.0, 0.3333, 0.1709], ["N", 0.0, 0.5, 0.1849], ["N", 0.1667, 0.8333, 0.1849], ["N", 0.0, 0.0, 0.1849], ["N", 0.1667, 0.3333, 0.1849], ["N", 0.3333, 0.6667, 0.1849], ["N", 0.3333, 0.1667, 0.1849], ["N", 0.5, 0.5, 0.1849], ["N", 0.6667, 0.8333, 0.1849], ["N", 0.5, 0.0, 0.1849], ["N", 0.6667, 0.3333, 0.1849], ["N", 0.8333, 0.6667, 0.1849], ["N", 0.8333, 0.1667, 0.1849], ["Ga", 0.0, 0.5, 0.2278], ["Ga", 0.1667, 0.8333, 0.2278], ["Ga", 0.0, 0.0, 0.2278], ["Ga", 0.1667, 0.3333, 0.2278], ["Ga", 0.3333, 0.6667, 0.2278], ["Ga", 0.3333, 0.1667, 0.2278], ["Ga", 0.5, 0.5, 0.2278], ["Ga", 0.6667, 0.8333, 0.2278], ["Ga", 0.5, 0.0, 0.2278], ["Ga", 0.6667, 0.3333, 0.2278], ["Ga", 0.8333, 0.6667, 0.2278], ["Ga", 0.8333, 0.1667, 0.2278], ["N", 0.1667, 0.6667, 0.2418], ["N", 0.3333, 1.0, 0.2418], ["N", 0.1667, 0.1667, 0.2418], ["N", 0.3333, 0.5, 0.2418], ["N", 0.5, 0.8333, 0.2418], ["N", 0.5, 0.3333, 0.2418], ["N", 0.6667, 0.6667, 0.2418], ["N", 0.8333, 1.0, 0.2418], ["N", 0.6667, 0.1667, 0.2418], ["N", 0.8333, 0.5, 0.2418], ["N", 0.0, 0.8333, 0.2418], ["N", 1.0, 0.3333, 0.2418], ["H", 0.3333, 1.0, 0.2642], ["H", 0.1667, 0.1667, 0.2642], ["H", 0.3333, 0.5, 0.2642], ["H", 0.5, 0.8333, 0.2642], ["H", 0.6667, 0.6667, 0.2642], ["H", 0.6667, 0.1667, 0.2642], ["H", 0.8333, 0.5, 0.2642], ["H", 0.0, 0.8333, 0.2642], ["H", 1.0, 0.3333, 0.2642], ["Y", 0.1776, 0.5261, 0.9332], ["Y", 0.7223, 0.6356, 0.8718], ["O", 0.3301, 0.1532, 0.6583], ["O", 0.1026, 0.4017, 0.8176], ["Lu", 0.7973, 0.0563, 0.8655], ["O", 0.7236, 0.345, 0.7125], ["O", 0.5288, 0.2943, 0.7684], ["O", 0.4943, 0.7713, 0.784], ["Lu", 0.8762, 0.5517, 0.9329], ["Lu", 0.5361, 0.3047, 0.6811], ["Lu", 0.5477, 0.9714, 0.8051], ["O", 0.6448, 0.8969, 0.8377], ["Y", 0.3117, 0.9708, 0.6897], ["Lu", 0.5113, 0.3806, 0.8125], ["Lu", 0.0323, 0.6065, 0.7507], ["O", 0.3354, 0.4106, 0.781], ["N", 0.4106, 0.9736, 0.7707], ["O", 0.2957, 0.8636, 0.8947], ["Y", 0.8826, 0.2935, 0.6901], ["O", 0.3014, 0.3003, 0.8425], ["O", 0.6699, 0.5708, 0.7862], ["O", 0.3433, 0.6718, 0.9617], ["O", 0.2248, 0.0876, 0.9026], ["O", 0.984, 0.1038, 0.8339], ["Lu", 0.1758, 0.4112, 0.7366], ["O", 0.5052, 0.1965, 0.8371], ["O", 0.1385, 0.8209, 0.9597], ["O", 0.8396, 0.268, 0.8497], ["Y", 0.8582, 0.8624, 0.9298], ["O", 0.6866, 0.4573, 0.9011], ["Y", 0.2977, 0.9789, 0.9359], ["O", 0.8375, 0.7611, 0.8338], ["Lu", 0.3746, 0.789, 0.7451], ["O", 0.4756, 0.9322, 0.7112], ["O", 0.376, 0.9021, 0.8365], ["O", 0.8941, 0.6607, 0.7254], ["O", 0.81, 0.1379, 0.6553], ["N", 0.6217, 0.0406, 0.8883], ["O", 0.5263, 0.5861, 0.8388], ["Lu", 0.5897, 0.1376, 0.7422], ["O", 0.1534, 0.961, 0.8471], ["Y", 0.6657, 0.7509, 0.8036], ["Lu", 0.6949, 0.4787, 0.7467], ["Lu", 0.0873, 0.7551, 0.8759], ["O", 0.1888, 0.7768, 0.7197], ["O", 0.9463, 0.0582, 0.8996], ["O", 0.9998, 0.4922, 0.6578], ["Y", 0.3135, 0.5787, 0.8045], ["O", 0.2091, 0.5934, 0.7659], ["O", 0.327, 0.1823, 0.9581], ["Y", 0.0116, 0.8817, 0.7428], ["Y", 0.8675, 0.595, 0.8104], ["O", 0.2004, 0.8037, 0.6557], ["N", 0.1743, 0.0734, 0.782], ["Lu", 0.6411, 0.124, 0.9319], ["O", 0.8543, 0.9063, 0.777], ["O", 0.0473, 0.7747, 0.7839], ["O", 0.9185, 0.7365, 0.9], ["Lu", 0.6686, 0.2904, 0.8683], ["Y", 0.0563, 0.4508, 0.8609], ["Lu", 0.5329, 0.3477, 0.9355], ["Lu", 0.992, 0.9391, 0.8125], ["O", 0.724, 0.1073, 0.7774], ["O", 0.2881, 0.6059, 0.8516], ["N", 0.3201, 0.4128, 0.6499], ["O", 0.039, 0.5583, 0.9012], ["O", 0.7402, 0.1074, 0.7159], ["Y", 0.8892, 0.2992, 0.7977], ["Lu", 0.3634, 0.0532, 0.8682], ["O", 0.166, 0.3428, 0.8938], ["O", 0.0211, 0.6104, 0.8422], ["O", 0.5013, 0.5041, 0.9583], ["O", 0.4968, 0.0251, 0.6554], ["N", 0.696, 0.3303, 0.9553], ["O", 0.707, 0.3563, 0.654], ["Lu", 0.8334, 0.5408, 0.684], ["O", 0.3804, 0.635, 0.9046], ["O", 0.3334, 0.6186, 0.7095], ["O", 0.6381, 0.8076, 0.6573], ["O", 0.6631, 0.7485, 0.9021], ["Lu", 0.6278, 0.9781, 0.6788], ["O", 0.3151, 0.3466, 0.7151], ["Lu", 0.2511, 0.9371, 0.8003], ["O", 0.0065, 0.5067, 0.9604], ["Lu", 0.8175, 0.8178, 0.6774], ["O", 0.0058, 0.0221, 0.9608], ["N", 0.6294, 0.5287, 0.694], ["O", 0.8733, 0.6926, 0.6529], ["Lu", 0.3281, 0.2031, 0.7473], ["O", 0.9897, 0.996, 0.6558], ["Lu", 0.1268, 0.1417, 0.8695], ["Lu", 0.4575, 0.8236, 0.873], ["O", 0.8237, 0.679, 0.9589], ["O", 0.8654, 0.9185, 0.717], ["Lu", 0.4371, 0.5286, 0.688], ["O", 0.0248, 0.2556, 0.7679], ["O", 0.5001, 0.1776, 0.9071], ["O", 0.69, 0.8711, 0.9598], ["O", 0.6991, 0.4599, 0.8408], ["Lu", 0.8663, 0.0735, 0.7454], ["Lu", 0.5231, 0.6897, 0.9397], ["Lu", 0.1442, 0.1856, 0.9347], ["O", 0.0383, 0.483, 0.7151], ["Lu", 0.1602, 0.2498, 0.8025], ["O", 0.446, 0.1632, 0.7152], ["Lu", 0.364, 0.489, 0.8713], ["Lu", 0.1776, 0.6381, 0.6849], ["N", 0.8538, 0.4517, 0.7748], ["Y", 0.1542, 0.1745, 0.6819], ["O", 0.1597, 0.3496, 0.96], ["O", 0.1709, 0.0394, 0.7142], ["O", 0.4819, 0.9975, 0.9595], ["O", 0.0287, 0.2338, 0.7089]]}, "definitions": "The barrier for holes is the channel's valence edge less the insulator's, and that for electrons is the insulator's conduction edge less the channel's. By our own rule, the glass's valence edge passes over one filled level for every 20 anions, which in oxides usually puts it 0.2 to 0.7 eV under the highest, and with nitrogen can put it further. Its conduction edge passes over up to as many empty levels that are spread over fewer than ten atoms.", "run_times": ["r²SCAN and HSE06 on the channel's crystal (4 atoms): 11 s on 16 vCPUs (Intel Xeon).", "melt, quench and vibrations of the glass with PET-MAD, 6 runs (97 atoms): 1,347 to 1,767 s each on 4 vCPUs (AMD EPYC).", "r²SCAN relaxation of the glass in the DFT code, 6 runs (97 atoms): 278 to 1,347 s each on 16 vCPUs (Intel Xeon).", "levels of the glass in the DFT code, once with HSE06 and twice with dielectric-dependent PBE0, 6 runs (97 atoms): 680 to 1,071 s each on 16 vCPUs (Intel Xeon).", "melt and quench of the insulator on the channel with PET-MAD, 10 runs (281 atoms): 1,220 to 1,820 s each on 16 vCPUs (AMD EPYC).", "r²SCAN relaxation of the stack in the DFT code, 10 runs (371 atoms): 528 to 1,780 s each on 16 vCPUs (Intel Xeon)."]}